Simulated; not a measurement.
{"formula": "NiMnO3", "space_group": "R-3", "property": "magnetic ground state among collinear orders", "method": {"name": "r²SCAN+U (U = 2.4 eV on Ni and 1.7 eV on Mn)", "program": "dft", "known_error": "On oxides and halides with a U in our tests, it told rightly whether a magnet has a net moment or is an antiferromagnet in 158 of 184, missed measured ordered moments by 0.3 μB on average, and gave an order to 10 of 11 that really have none."}, "notes": ["The moments are spins alone, and a site's is that within a sphere whose radius is about 0.4 of its atom's shortest bond.", "In our tests on oxides, the gap in r²SCAN with a U missed measured ones by 0.5 eV on average, and was about as often too wide as too narrow."], "caution": "Some of these results are doubtful; see the notes after them.", "structure": {"cell": {"a": 4.908, "c": 13.619}, "sites": [["Ni", "6c", 0, 0, 0.1441], ["Mn", "6c", 0, 0, 0.3433], ["O", "18f", 0.019, 0.3147, 0.2555]], "relaxed_in": "r²SCAN+U (U = 2.4 eV on Ni and 1.7 eV on Mn)", "starting_structure": "a calculated one from the Materials Project"}, "values": {"magnetic_order": "ferrimagnetic", "kind_of_order_is_decided_in_this_method": true, "net_moment_μB_per_formula_unit": 1.0, "magnetisation_T": 0.25, "site_moments_μB": {"Ni": -1.66, "Mn": 2.57, "O": -0.08}, "list_of_orders": [{"order": "the ground state's order (spins opposed in all of the Mn–Ni pairs at 2.69 Å, none of the Mn–Mn pairs at 2.86 Å, none of the Ni–Ni pairs at 2.90 Å and all of the Mn–Ni pairs at 3.74 Å)", "energy_meV_per_magnetic_atom": -57}, {"order": "spins opposed in none of the Mn–Ni pairs at 2.69 Å, none of the Mn–Mn pairs at 2.86 Å, all of the Ni–Ni pairs at 2.90 Å and none of the Mn–Ni pairs at 3.74 Å", "energy_meV_per_magnetic_atom": -43}, {"order": "spins opposed in all of the Mn–Ni pairs at 2.69 Å, 2/3 of the Mn–Mn pairs at 2.86 Å, 1/3 of the Ni–Ni pairs at 2.90 Å and 1/3 of the Mn–Ni pairs at 3.74 Å", "energy_meV_per_magnetic_atom": -32}, {"order": "parallel spins", "energy_meV_per_magnetic_atom": 0}]}, "measured": ["The measured magnetic order is ferrimagnetic, by neutron diffraction (quoted by Mathieu et al., arXiv:1210.4368, 2012).", "A real order can be non-collinear, or repeat over a longer distance than any of the few arrangements that are calculated.", "Measured: ordered moment 1.8 μB (for Ni, neutron diffraction).", "Measured: ordered moment 2.2 μB (for Mn, neutron diffraction).", "Measured: saturation magnetisation 0.126 T (ilmenite, 298 K).", "Measured: saturation moment per atom 0.088 μB (298 K, room temperature, not ground state).", "Measured: saturation moment per atom 0.14 μB (ilmenite, approximate, per formula unit).", "Measured: saturation moment per atom 0.152 μB (0 K)."], "ground_state": {"method": "r²SCAN+U", "program": "dft", "energy_above_hull_meV_per_atom": 0}, "notes_on_the_results": {"notes": ["By their coarse meshes of k-points, the list's energies can be several meV off.", "Spins are opposed in all of the Mn–Ni pairs at 2.71 Å and in none of the Mn–Mn pairs at 2.85 Å.", "This is the lowest state found from 19 collinear starts. The list's distances and energies, per Ni or Mn atom, are from rougher runs with fewer k-points, on the structure relaxed from parallel spins. With the two compared states relaxed and with the full k-points, this state lies 62 meV per Ni or Mn atom below parallel spins. The list leaves out further states, from −29 up."]}}